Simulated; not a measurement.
{"formula": "Ba2Te2S5", "space_group": "P-1", "property": "band gap under pressure", "method": {"name": "r²SCAN+rVV10, from cells of slightly less and more volume with the shape and atoms relaxed, at 0 K", "program": "dft", "known_error": "In our tests of r²SCAN on nine mostly stiff crystals without moments, the gap's dE/d ln V was on average 1.0 eV from the measured one and its dE/dP 7 meV per GPa, though a soft crystal's error per GPa can be many times that."}, "notes": ["The slopes leave out spin–orbit coupling, which can change them.", "The remaining notes are on the crystal's structure and ground state.", "Without spin–orbit coupling, a narrow gap in r²SCAN+rVV10 of a compound of Sb, Te, Hg or Tl can be too wide as well as too narrow."], "structure": {"cell": {"a": 5.632, "b": 6.392, "c": 8.345, "alpha": 68.1, "beta": 76.78, "gamma": 87.16}, "sites": [["Ba", "2i", 0.3455, 0.6521, 0.2206], ["Te", "2i", 0.2084, 0.9063, 0.7143], ["S", "1a", 0, 0, 0], ["S", "2i", 0.1877, 0.5847, 0.6336], ["S", "2i", 0.4119, 0.162, 0.1954]], "relaxed_in": "r²SCAN+rVV10", "starting_structure": "a calculated one from the Alexandria database"}, "values": {"gap_slope_with_pressure_meV_per_GPa": -99.7, "gap_slope_with_log_volume_eV": 2.34, "least_direct_gap_slope_with_log_volume_eV": 2.54, "hydrostatic_bulk_modulus_GPa": 23.5}, "ground_state": {"method": "r²SCAN+rVV10", "program": "dft", "energy_above_hull_meV_per_atom": 82, "band_gap_eV": 0.74, "band_gap_with_spin_orbit_eV": 0.75, "magnetic_order": "none"}, "notes_on_the_results": {"notes": ["With 2% less and more volume (steps of 0.02 in ln V), and the shape and atoms relaxed, the pressure changes by +0.49 and −0.44 GPa, which is a bulk modulus of 23.5 GPa. Each 1% of volume changes a by 0.73%, b by 0.08% and c by −0.06%, and the angles too.", "The r²SCAN+rVV10 gap changes by −47 meV when squeezed and by +46 meV when stretched, so dE/d ln V is 2.34 eV and dE/dP is −99.7 meV per GPa.", "The least direct gap changes by −55 meV when squeezed and by +46 meV when stretched, so its dE/d ln V is 2.54 eV and its dE/dP is −108.5 meV per GPa."]}, "run_times": {"this_property": ["r²SCAN+rVV10 relaxation in a fixed cell, 11 runs (9 atoms, 160 k-points): from 17 s (4 steps) to 29 s (5 steps) on 16 vCPUs (AMD EPYC), summing to 3.8 min.", "r²SCAN+rVV10 single point with band energies, 3 runs (9 atoms, bands at 70 k-points): from 9 s (96 k-points) to 12 s (112 k-points) on 16 vCPUs (AMD EPYC), summing to 32 s.", "Together these used 69 vCPU-minutes."]}}